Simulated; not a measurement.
{"formula": "InCrSbO6", "space_group": "P4_2nm", "property": "infrared spectrum", "method": {"name": "r²SCAN+U (U = 1 eV on Cr), from the harmonic vibrations at Γ and the Born charges, with those charges from Berry phases, and with the electronic permittivity in HSE06", "program": "dft", "known_error": "In our tests of r²SCAN on 200 measured infrared and Raman lines of 41 crystals, half of the frequencies were within 1.6% and nine in ten within 7%, soft ones worst, but no intensity was compared with a measurement; none of those tests was on a magnet."}, "notes": ["In our tests HSE06's electronic permittivity was 5% below the measured one in MnO, and 7 to 25% below PBEsol+U's in four oxides.", "By symmetry, the optical modes are 3B1 + 9B2, seen in Raman spectra alone; 8A1 + 14E, seen in both Raman and infrared spectra; and 3A2, seen in neither.", "Only a few kinds of bond are examined in naming a mode's motion, so it may also stretch others.", "The lines are at their harmonic, transverse frequencies. Stability away from Γ wasn't calculated. Intensities are areas, averaged over directions and for a mole of the formula as it's written. A relative one has the largest as 100, and is null where symmetry forbids the line. Brackets give the direction of the field that is absorbed. Only the main shares of the kinetic energy are given.", "The values leave out spin–orbit coupling.", "The remaining notes are on the crystal's structure and ground state.", "r²SCAN+U can choose the wrong magnetic order, or give one to a crystal that really has none."], "structure": {"cell": {"a": 4.653, "c": 9.362}, "sites": [["In", "2a", 0, 0, 0], ["Cr", "2a", 0, 0, 0.3316], ["Sb", "2a", 0, 0, 0.6652], ["O", "4c", 0.1813, 0.1813, 0.4949], ["O", "4c", 0.2006, 0.2006, 0.179], ["O", "4c", 0.2103, 0.2103, 0.8221]], "relaxed_in": "r²SCAN+U (U = 1 eV on Cr)", "starting_structure": "a calculated one from the Alexandria database"}, "values": {"infrared_active_lines": 22, "strongest_line_cm-1": 430, "its_intensity_km_per_mol": 3189, "total_intensity_km_per_mol": 11271, "highest_polar_longitudinal_frequency_cm-1": 785, "lines": [{"frequency_cm-1": 86, "symmetry": "E (⊥ c)", "relative_intensity": 0, "raman_active": true, "kinetic_energy": "In 61%, Sb 32%"}, {"frequency_cm-1": 121, "symmetry": "B1", "relative_intensity": null, "raman_active": true, "kinetic_energy": "O 100%"}, {"frequency_cm-1": 136, "symmetry": "E (⊥ c)", "relative_intensity": 4, "raman_active": true, "kinetic_energy": "Sb 39%, Cr 28%, In 21%"}, {"frequency_cm-1": 155, "symmetry": "B2", "relative_intensity": null, "raman_active": true, "kinetic_energy": "In 57%, Sb 28%"}, {"frequency_cm-1": 182, "symmetry": "E (⊥ c)", "relative_intensity": 28, "raman_active": true, "kinetic_energy": "O 46%, In 46%"}, {"frequency_cm-1": 201, "symmetry": "A2", "relative_intensity": null, "raman_active": false, "kinetic_energy": "O 100%"}, {"frequency_cm-1": 214, "symmetry": "E (⊥ c)", "relative_intensity": 35, "raman_active": true, "kinetic_energy": "O 52%, Sb 32%, In 15%"}, {"frequency_cm-1": 232, "symmetry": "B2", "relative_intensity": null, "raman_active": true, "kinetic_energy": "Sb 54%, In 31%"}, {"frequency_cm-1": 244, "symmetry": "A2", "relative_intensity": null, "raman_active": false, "kinetic_energy": "O 100%"}, {"frequency_cm-1": 249, "symmetry": "A1 (∥ c)", "relative_intensity": 0, "raman_active": true, "kinetic_energy": "In 63%, Sb 31%"}, {"frequency_cm-1": 254, "symmetry": "E (⊥ c)", "relative_intensity": 10, "raman_active": true, "kinetic_energy": "O 84%"}, {"frequency_cm-1": 297, "symmetry": "E (⊥ c)", "relative_intensity": 40, "raman_active": true, "kinetic_energy": "O 59%, Cr 37%"}, {"frequency_cm-1": 304, "symmetry": "E (⊥ c)", "relative_intensity": 0, "raman_active": true, "kinetic_energy": "O 38%, Cr 33%, Sb 27%"}, {"frequency_cm-1": 310, "symmetry": "B2", "relative_intensity": null, "raman_active": true, "kinetic_energy": "Cr 65%, O 28%"}, {"frequency_cm-1": 312, "symmetry": "B1", "relative_intensity": null, "raman_active": true, "kinetic_energy": "O 100%"}, {"frequency_cm-1": 344, "symmetry": "E (⊥ c)", "relative_intensity": 13, "raman_active": true, "kinetic_energy": "Cr 56%, Sb 20%"}, {"frequency_cm-1": 357, "symmetry": "E (⊥ c)", "relative_intensity": 5, "raman_active": true, "kinetic_energy": "O 88%"}, {"frequency_cm-1": 359, "symmetry": "A1 (∥ c)", "relative_intensity": 3, "raman_active": true, "kinetic_energy": "Cr 54%, Sb 31%"}, {"frequency_cm-1": 398, "symmetry": "B1", "relative_intensity": null, "raman_active": true, "kinetic_energy": "O 100%"}, {"frequency_cm-1": 412, "symmetry": "A2", "relative_intensity": null, "raman_active": false, "kinetic_energy": "O 100%"}, {"frequency_cm-1": 430, "symmetry": "A1 (∥ c)", "relative_intensity": 100, "raman_active": true, "kinetic_energy": "O 67%, Cr 27%", "motion": "stretches Cr–O"}, {"frequency_cm-1": 467, "symmetry": "E (⊥ c)", "relative_intensity": 35, "raman_active": true, "kinetic_energy": "O 98%", "motion": "stretches Cr–O"}, {"frequency_cm-1": 476, "symmetry": "E (⊥ c)", "relative_intensity": 1, "raman_active": true, "kinetic_energy": "O 96%", "motion": "stretches Cr–O"}, {"frequency_cm-1": 510, "symmetry": "E (⊥ c)", "relative_intensity": 7, "raman_active": true, "kinetic_energy": "O 98%", "motion": "stretches Sb–O"}, {"frequency_cm-1": 526, "symmetry": "B2", "relative_intensity": null, "raman_active": true, "kinetic_energy": "O 95%"}, {"frequency_cm-1": 544, "symmetry": "A1 (∥ c)", "relative_intensity": 2, "raman_active": true, "kinetic_energy": "O 97%"}, {"frequency_cm-1": 559, "symmetry": "A1 (∥ c)", "relative_intensity": 1, "raman_active": true, "kinetic_energy": "O 99%", "motion": "stretches Cr–O"}, {"frequency_cm-1": 566, "symmetry": "B2", "relative_intensity": null, "raman_active": true, "kinetic_energy": "O 98%", "motion": "stretches Cr–O and Sb–O"}, {"frequency_cm-1": 586, "symmetry": "E (⊥ c)", "relative_intensity": 11, "raman_active": true, "kinetic_energy": "O 93%", "motion": "stretches Sb–O"}, {"frequency_cm-1": 588, "symmetry": "A1 (∥ c)", "relative_intensity": 0, "raman_active": true, "kinetic_energy": "O 98%", "motion": "stretches Sb–O"}, {"frequency_cm-1": 610, "symmetry": "B2", "relative_intensity": null, "raman_active": true, "kinetic_energy": "O 88%"}, {"frequency_cm-1": 628, "symmetry": "E (⊥ c)", "relative_intensity": 57, "raman_active": true, "kinetic_energy": "O 90%", "motion": "stretches Sb–O"}, {"frequency_cm-1": 651, "symmetry": "B2", "relative_intensity": null, "raman_active": true, "kinetic_energy": "O 78%, Cr 20%", "motion": "stretches Cr–O"}, {"frequency_cm-1": 708, "symmetry": "B2", "relative_intensity": null, "raman_active": true, "kinetic_energy": "O 92%", "motion": "stretches Sb–O and Cr–O"}, {"frequency_cm-1": 725, "symmetry": "A1 (∥ c)", "relative_intensity": 0, "raman_active": true, "kinetic_energy": "O 100%", "motion": "stretches Sb–O and Cr–O"}, {"frequency_cm-1": 754, "symmetry": "A1 (∥ c)", "relative_intensity": 0, "raman_active": true, "kinetic_energy": "O 99%", "motion": "stretches Sb–O"}, {"frequency_cm-1": 774, "symmetry": "B2", "relative_intensity": null, "raman_active": true, "kinetic_energy": "O 100%", "motion": "stretches Sb–O"}]}, "ground_state": {"method": "r²SCAN+U", "program": "dft", "energy_above_hull_meV_per_atom": 69, "magnetic_order": "ferromagnetic"}, "notes_on_the_results": {"notes": ["The Born charges, as means over directions and each element's atoms, are 3.67 for In, 5.34 for Cr, 5.90 for Sb and −2.48 for O. A line's dipole needn't follow from the mean Born charges, since their principal values run from 4.11 to 6.59 for Cr and from −4.90 to −1.31 for O.", "The remaining notes are on the crystal's structure and ground state.", "In our tests on oxides of tetravalent or pentavalent Cr, so narrow a gap in r²SCAN with a U was typically a quarter of HSE06's. So it may be several times too narrow, though the only one that we could set against measurement was too wide."]}, "run_times": {"this_property": ["r²SCAN+U finite-difference Γ-point phonons with their ground state (18 atoms, 192 k-points, spin-polarised): 7.6 min on 16 vCPUs (AMD EPYC).", "r²SCAN+U single point with Berry-phase polarisation, 22 runs (18 atoms, 256 k-points, spin-polarised): 21 to 67 s each on 16 vCPUs, summing to 15 min.", "HSE06 single point (18 atoms, 75 k-points, spin-polarised): 3.2 min on 16 vCPUs (AMD EPYC).", "HSE06 DFPT permittivity and Born charges with their ground state (18 atoms, 75 k-points, further k-points of its own for the field's response, spin-polarised): 4.8 min on 32 vCPUs (AMD EPYC).", "Together these used 9.5 vCPU-hours."]}}